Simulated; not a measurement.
{"formula": "LiNpO2(PO4)", "space_group": "P-1", "property": "Bader charges", "method": {"name": "r²SCAN+U (U = 1 eV on Np), with Bader's analysis of the density", "program": "our DFT code", "known_error": "In our tests on over 100 crystals, our DFT code's and VASP's mean charges of an element differed by 0.01 e in the median, and by about 0.3 e at most, in perchlorates, where our DFT code's match a calculation with all the electrons."}, "notes": ["Sites are numbered by element in the order of the structure's list, and are given only where an element's atoms differ by 0.05 e or more.", "A Bader charge is not an oxidation state: in a salt it's usually smaller, and in an alloy it also counts how the atoms share the space.", "Our own script averages the atoms' charges, and gives any maximum of the density on a bond between two like atoms of a non-metal or metalloid to those atoms.", "The values leave out spin–orbit coupling.", "The remaining notes are on the crystal's structure and ground state.", "The ground state's moments on neptunium are the spins alone, without the orbital moments that spin–orbit coupling brings. The real moments on neptunium, and their order, may be quite different, or they may vanish.", "With spin–orbit coupling a gap in r²SCAN+U is usually too narrow, so it needn't be nearer the real one than the gap without.", "r²SCAN+U can choose the wrong magnetic order, or give one to a crystal that really has none."], "caution": "The crystal's structure or ground state is in some doubt; see the notes after the results.", "values": {"mean_charges_e": {"Li": 0.92, "Np": 2.97, "P": 3.88, "O": -1.29}, "charges_of_unlike_sites_e": {"Np1": 2.94, "Np2": 2.99, "O1": -0.9, "O2": -1.5, "O3": -0.88, "O4": -1.49, "O5": -1.51, "O6": -1.48}, "mean_basin_volumes_Å3": {"Li": 3.4, "Np": 14.9, "P": 2.8, "O": 16.3}}, "structure": {"cell": {"a": 4.949, "b": 5.157, "c": 9.819, "alpha": 89.79, "beta": 82.27, "gamma": 75.42}, "sites": [["Li", "2i", 0.0624, 0.5513, 0.2257], ["Np", "1a", 0, 0, 0], ["Np", "1h", 0.5, 0.5, 0.5], ["P", "2i", 0.4223, 0.9806, 0.2578], ["O", "2i", 0.171, 0.5228, 0.6011], ["O", "2i", 0.2176, 0.1489, 0.1656], ["O", "2i", 0.2189, 0.6756, 0.0131], ["O", "2i", 0.2844, 0.1334, 0.8267], ["O", "2i", 0.306, 0.7476, 0.3185], ["O", "2i", 0.4482, 0.1619, 0.3751]], "relaxed_in": "r²SCAN+U (U = 1 eV on Np)", "starting_structure": "a guess, made by putting other elements into another crystal's structure, and relaxing or resizing it with learned potentials"}, "ground_state": {"method": "r²SCAN+U", "program": "our DFT code", "energy_above_hull_meV_per_atom": 0, "magnetic_order": "ferromagnetic", "kind_of_order_is_decided_in_this_method": false}, "notes_on_the_results": {"notes": ["The remaining notes are on the crystal's structure and ground state.", "The magnetic order is undecided, since the lowest states are too close to rank with confidence.", "The gap depends on the order: in r²SCAN+U and on the same k-points, another state, with opposed spins and no net moment, has a gap that is 0.09 eV wider."]}, "run_times": {"this_property": ["Our DFT code, r²SCAN+U single point with Bader charges (18 atoms, 168 k-points, spin-polarised): 1.7 min on 16 vCPUs (Intel Xeon)."]}}